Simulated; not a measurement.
{"formula": "YPt2GeSi", "space_group": "P4/nmm", "property": "relaxed structure and formation energy", "method": {"name": "r²SCAN", "program": "our DFT code", "known_error": "On alloys and other crystals with few anions or none in our tests, it missed measured formation enthalpies by 0.05 eV per atom and volumes by 1.5% on average. Its competing phases and elements may have used any of our builds. Put on one zero, their energies agreed within 0.13 meV per atom in nine of ten, but about one magnetic run in fifty ended in another state."}, "notes": ["A learned potential took the relaxation's first steps, and DFT finished it. No distortion of lower symmetry was looked for, except any that an order of spins or orbitals brings, so the crystal may be unstable against one.", "The values with spin–orbit coupling rest on a further run, with no atom moved. All the others leave it out. In our tests on six compounds, our DFT code and VASP differed by 0.01 eV per atom on average in the coupling's effect on the formation energy.", "The hull is built from a list of measured and predicted phases of these elements, in the same method. Most of those were relaxed by a learned potential and then loosely by DFT, which in a few left the potential's cell as it was.", "In our tests the cohesive energies of 22 transition metals missed by 0.4 eV per atom on average, and a compound carries its elements' errors in proportion.", "The states at the Fermi level are averaged over about 0.1 eV.", "A label such as Pt1 counts that element's sites, in the structure's order.", "The formation energy is relative to hcp Y (ferromagnetic in r²SCAN, unlike the real metal; the moments lower that metal by about 40 meV per Y atom), fcc Pt, diamond Ge and diamond Si."], "structure": {"origin_choice": 2, "cell": {"a": 4.221, "c": 9.98}, "sites": [["Y", "2c", 0.25, 0.25, 0.2564], ["Pt", "2a", 0.75, 0.25, 0], ["Pt", "2c", 0.25, 0.25, 0.6165], ["Ge", "2c", 0.25, 0.25, 0.8616], ["Si", "2b", 0.75, 0.25, 0.5]], "relaxed_in": "r²SCAN", "before_relaxation": {"source": "a calculated one from the Open Quantum Materials Database", "space_group": "P4/nmm", "origin_choice": 2, "cell": {"a": 4.246, "c": 10.05}, "sites": [["Y", "2c", 0.25, 0.25, 0.2547], ["Pt", "2a", 0.75, 0.25, 0], ["Pt", "2c", 0.25, 0.25, 0.6155], ["Ge", "2c", 0.25, 0.25, 0.8602], ["Si", "2b", 0.75, 0.25, 0.5]]}}, "values": {"formation_energy_eV_per_atom": -1.048, "energy_above_hull_meV_per_atom": 11, "cohesive_energy_eV_per_atom": 5.85, "band_gap_eV": 0.0, "states_at_fermi_level_per_eV_per_atom": 0.48, "unenhanced_sommerfeld_coefficient_mJ_per_K2_per_mol_of_atoms": 1.13, "density_g_per_cm3": 10.83, "volume_Å3_per_atom": 17.78, "magnetic_order": "none", "formation_energy_with_spin_orbit_eV_per_atom": -1.034, "band_gap_with_spin_orbit_eV": 0.0, "states_at_fermi_level_with_spin_orbit_per_eV_per_atom": 0.49, "dimensions_of_bonding": 3, "is_polar": false, "nearest_neighbours_Å": {"Pt–Si": 2.41, "Pt–Ge": 2.45, "Y–Ge": 3.21}, "neighbours": {"Y": "4 Ge at 3.21 Å, 4 Si at 3.22 Å and 8 Pt (4 at 3.24 and 4 at 3.32 Å)", "Pt1": "4 Ge at 2.52 Å, 4 Pt at 2.98 Å and 4 Y at 3.32 Å", "Pt2": "4 Si at 2.41 Å, 1 Ge at 2.45 Å and 4 Y at 3.24 Å", "Ge": "5 Pt (1 at 2.45 and 4 at 2.52 Å) and 4 Y at 3.21 Å", "Si": "4 Pt at 2.41 Å, 4 Si at 2.98 Å and 4 Y at 3.22 Å"}, "lowest_mixture_of_other_formulas": [{"formula": "YPt2Ge2", "space_group": "P2_1/c", "share_of_atoms": 0.5, "formation_energy_eV_per_atom": -0.951, "structure_is_by_analogy": true}, {"formula": "YPt2Si2", "space_group": "P4/nmm", "share_of_atoms": 0.5, "formation_energy_eV_per_atom": -1.167, "structure_is_from": "the Materials Project"}], "energy_above_that_mixture_meV_per_atom": 11}, "notes_on_the_results": {"notes": ["Another structure of this formula, one from OQMD in space group P4/nmm too but with its atoms arranged differently, lies 11 meV per atom below the crystal. That structure has a formation energy of −1.058 eV per atom and 17.7 Å³ per atom, and is listed with 10 atoms in its primitive cell. On its own mesh of k-points, that structure's gap is zero in r²SCAN.", "No lower state came from starting with parallel or opposed spins."]}, "run_times": {"relaxation_and_ground_state": ["The learned potential PET-MAD, first guess at the structure, which DFT may not use (10 atoms): 13 s on 4 vCPUs (AMD EPYC).", "Our DFT code, r²SCAN single point, 9 runs (10 atoms): from 10 s (196 k-points, light settings) to 23 s (196 k-points, spin-polarised, light settings) on 4 vCPUs (Intel Xeon), summing to 2.2 min.", "Our DFT code, r²SCAN single point, 3 runs (20 atoms, spin-polarised, light settings): from 13 s (98 k-points) to 22 s (108 k-points) on 16 vCPUs (Intel Xeon), summing to 55 s.", "Our DFT code, r²SCAN relaxation, 2 runs (10 atoms, 5 steps): 6 s (256 k-points) and 13 s (486 k-points) on 16 vCPUs.", "Our DFT code, r²SCAN single point with band energies (10 atoms, 256 k-points, bands at 126 k-points): 5 s on 16 vCPUs (AMD EPYC).", "Our DFT code, r²SCAN single point with density of states (10 atoms, 147 k-points, 1,176-point k-mesh for the density of states): 14 s on 4 vCPUs (Intel Xeon).", "Our DFT code, r²SCAN+SOC single point with density of states (10 atoms, 147 k-points, 1,176-point k-mesh for the density of states): 13 s on 16 vCPUs (AMD EPYC).", "Together these used 35 vCPU-minutes."]}}